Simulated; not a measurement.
{"formula": "MgV3O6", "space_group": "P1", "property": "Bader charges", "method": {"name": "r²SCAN+U (U = 1 eV on V), with Bader's analysis of the density", "program": "our DFT code", "known_error": "In our tests on over 100 crystals, our DFT code's and VASP's mean charges of an element differed by 0.01 e in the median, and by about 0.3 e at most, in perchlorates, where our DFT code's match a calculation with all the electrons."}, "notes": ["Sites are numbered by element in the order of the structure's list, and are given only where an element's atoms differ by 0.05 e or more.", "A Bader charge is not an oxidation state: in a salt it's usually smaller, and in an alloy it also counts how the atoms share the space.", "Our own script averages the atoms' charges, and gives any maximum of the density on a bond between two like atoms of a non-metal or metalloid to those atoms.", "The remaining notes are on the crystal's structure and ground state.", "In our tests on oxides, the gap in r²SCAN with a U missed measured ones by 0.5 eV on average, and was about as often too wide as too narrow.", "r²SCAN+U can choose the wrong magnetic order, or give one to a crystal that really has none."], "caution": "The crystal's structure or ground state is in some doubt; see the notes after the results.", "structure": {"cell": {"a": 5.068, "b": 4.995, "c": 5.375, "alpha": 105.96, "beta": 104.71, "gamma": 111.2}, "sites": [["Mg", "1a", 0, 0, 0], ["V", "1a", 0.4508, 0.5509, 0.5042], ["V", "1a", 0.6522, 0.3981, 0.9883], ["V", "1a", 0.8286, 0.2012, 0.4721], ["O", "1a", 0.0233, 0.4011, 0.2527], ["O", "1a", 0.2758, 0.3349, 0.6969], ["O", "1a", 0.4467, 0.2172, 0.2246], ["O", "1a", 0.6277, 0.9773, 0.6977], ["O", "1a", 0.746, 0.8005, 0.222], ["O", "1a", 0.8384, 0.5692, 0.7342]], "relaxed_in": "r²SCAN+U (U = 1 eV on V)", "starting_structure": "a calculated one from the Materials Project"}, "values": {"mean_charges_e": {"Mg": 1.76, "V": 2.01, "O": -1.3}, "charges_of_unlike_sites_e": {"V1": 2.12, "V2": 1.93, "V3": 1.99, "O1": -1.33, "O2": -1.19, "O3": -1.33, "O4": -1.31, "O5": -1.28, "O6": -1.34}, "mean_basin_volumes_Å3": {"Mg": 4.9, "V": 7.9, "O": 13.9}}, "ground_state": {"method": "r²SCAN+U", "program": "our DFT code", "energy_above_hull_meV_per_atom": 95, "magnetic_order": "ferromagnetic"}, "notes_on_the_results": {"notes": ["The remaining notes are on the crystal's structure and ground state.", "Another structure of this formula, one from the Materials Project in space group P1 too but with its atoms arranged differently, lies 17 meV per atom below the crystal."]}, "run_times": {"this_property": ["Our DFT code, r²SCAN+U single point with Bader charges (10 atoms, 8×8×8 k-mesh, spin-polarised): 73 s on 16 vCPUs (AMD EPYC)."]}}